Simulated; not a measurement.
{"material": "amorphous Al₀.₆Hf₀.₄O₁.₇ on GaP", "family": "amorphous insulators on silicon, germanium and other cubic channels", "design": {"channel": "GaP", "host": "Al", "guest": "Hf", "share": 0.4, "nitrogen": 0}, "what": "one periodic stack of amorphous Al₀.₆Hf₀.₄O₁.₇ and GaP(001), with two interfaces", "formula": "Al30Ga48Hf20O97P40", "method": "A stack is periodic, with two abrupt interfaces on GaP(001), and has no native oxide, interlayer, hydrogen or fixed charge. Both of the channel's faces end in Ga. The insulator has just enough extra anions to take the electrons of the faces' cut bonds. The insulator was melted and quenched between the faces by the learned potential PET-MAD, with every mass set to 25 u, under restraints that keep the channel whole, its back bonds free of anions, the anions apart and the film unpolarised. Then r²SCAN relaxed it for up to about eight steps at one k-point, with the channel's inner planes held, and lined up the two sides by the potentials at their atoms. The insulator's edges are medians over 6 cells of the glass alone, which PET-MAD quenched and r²SCAN relaxed. They are from PBE0 with 1/ε∞ of exact exchange, in one snapshot of PET-MAD's zero-point and 300 K vibrations. The channel's edges are HSE06's at r²SCAN's lattice, with the valence edge raised as spin–orbit coupling raises r²SCAN's. The code is our DFT code, but for the channel's lattice and spin–orbit shift and the glass's ε∞, which are VASP's.", "check_against_measurements": {"summary": "This method failed its check, against internal photoemission from one group on 12 channels and photoemission from seven groups on silicon. Between channels, a change in the insulator's conduction edge over the channel's valence edge was 0.68 eV off (root mean square), where 0.5 was allowed and predicting no change gives 0.70. A change of insulator was 0.69 eV off for electrons, against 0.64, and 0.87 for holes, against 0.92. Without silica, both were about twice as far off as predicting no change. Against internal photoemission, the conduction edges of insulators other than silica lay 0.5 eV too low on silicon, on average, and 0.5 eV too high on germanium. Barriers for holes were 0.7 eV too high on average, and Al₂O₃'s and HfO₂'s on silicon 0.9 to 2.3 eV too high. Nine of the alloy channels weren't compared, SiGe among them. The channel's gap, which the barrier for electrons subtracts, is unchecked, as are the density, the permittivity and the bonds.", "properties": {}}, "caveats": ["The potential feels no long-range field, and it sets where the ions near the interface end up, and so the interface's dipole. Melting eight pairs again in r²SCAN moved their mean barriers by up to 0.7 eV, and the standard errors leave that out.", "A stack has a gap if r²SCAN gives it over 0.3 eV at its one k-point. The others are averaged in, and the mean is unsound if they are the majority.", "By our own rule, a cell is partly crystallised if its cations' strongest Bragg peak is over half a perfect crystal's. Glassy ones have 0.15 to 0.4 of it, and some lie between.", "The hybrid's gaps of these glasses can miss those of real films by about 2 eV either way. Silica's is 9.9 eV against a measured 8.9 (Afanas'ev and Stesmans, 2000)."], "against_photoemission": "This very pair wasn't compared. In the check's Al₂O₃ on GaP, the insulator's conduction edge over the channel's valence edge is 0.21 eV below one group's measured value, and the barrier for holes is 1.27 eV above what follows from that group's gap of the insulator. This design may miss by another amount.", "this_stack": {"electron_barrier_ev": 1.907, "hole_barrier_ev": 2.667, "r2scan_gap_at_one_k_point_ev": 2.125}, "mean_of_all_stacks": {"electron_barrier_ev": 1.929, "hole_barrier_ev": 2.645, "percent_with_a_gap": 100.0}, "partly_crystallised": false, "strongest_bragg_peak_of_the_cations": 0.198, "mean_atom_of_the_channel_faces": {"bonds_to_insulator_anions": 2.062, "bonds_to_insulator_cations": 0.062, "bonds_along_the_face": 0.0, "share_with_under_four_bonds": 0.0}, "largest_force_left_ev_angstrom": 0.087, "quench_ps": 13.8, "structure_from_learned_potential": {"lattice_angstrom": [[10.9, 0.0, 0.0], [0.0, 10.9, 0.0], [0.0, 0.0, 31.047]], "sites_fractional": [["Ga", 0.9741, 0.9385, 0.4419], ["Ga", 0.3057, 0.2842, 0.4416], ["Ga", 0.9966, 0.4937, 0.4294], ["Ga", 0.2069, 0.7136, 0.4432], ["Ga", 0.5158, 0.9959, 0.4583], ["Ga", 0.7905, 0.2591, 0.4396], ["Ga", 0.5195, 0.5065, 0.4374], ["Ga", 0.7447, 0.7325, 0.4318], ["P", 0.1428, 0.3727, 0.3961], ["P", 0.3975, 0.1268, 0.4008], ["P", 0.1238, 0.8598, 0.3949], ["P", 0.3712, 0.6212, 0.3991], ["P", 0.6383, 0.368, 0.3971], ["P", 0.8841, 0.1065, 0.3997], ["P", 0.6191, 0.88, 0.4013], ["P", 0.8696, 0.6166, 0.3874], ["Ga", 0.0075, 0.2461, 0.3535], ["Ga", 0.2555, 0.0034, 0.3553], ["Ga", 0.9993, 0.7476, 0.3488], ["Ga", 0.2536, 0.5017, 0.3506], ["Ga", 0.5037, 0.2497, 0.3522], ["Ga", 0.7466, 0.0005, 0.3531], ["Ga", 0.4937, 0.751, 0.3541], ["Ga", 0.7445, 0.4926, 0.3482], ["P", 0.125, 0.125, 0.3072], ["P", 0.375, 0.375, 0.3072], ["P", 0.125, 0.625, 0.3072], ["P", 0.375, 0.875, 0.3072], ["P", 0.625, 0.125, 0.3072], ["P", 0.875, 0.375, 0.3072], ["P", 0.625, 0.625, 0.3072], ["P", 0.875, 0.875, 0.3072], ["Ga", 0.0, 0.0, 0.2633], ["Ga", 0.25, 0.25, 0.2633], ["Ga", 0.0, 0.5, 0.2633], ["Ga", 0.25, 0.75, 0.2633], ["Ga", 0.5, 0.0, 0.2633], ["Ga", 0.75, 0.25, 0.2633], ["Ga", 0.5, 0.5, 0.2633], ["Ga", 0.75, 0.75, 0.2633], ["P", 0.125, 0.375, 0.2194], ["P", 0.375, 0.125, 0.2194], ["P", 0.125, 0.875, 0.2194], ["P", 0.375, 0.625, 0.2194], ["P", 0.625, 0.375, 0.2194], ["P", 0.875, 0.125, 0.2194], ["P", 0.625, 0.875, 0.2194], ["P", 0.875, 0.625, 0.2194], ["Ga", 0.0, 0.25, 0.1755], ["Ga", 0.25, 0.0, 0.1755], ["Ga", 0.0, 0.75, 0.1755], ["Ga", 0.25, 0.5, 0.1755], ["Ga", 0.5, 0.25, 0.1755], ["Ga", 0.75, 0.0, 0.1755], ["Ga", 0.5, 0.75, 0.1755], ["Ga", 0.75, 0.5, 0.1755], ["P", 0.125, 0.125, 0.1317], ["P", 0.375, 0.375, 0.1317], ["P", 0.125, 0.625, 0.1317], ["P", 0.375, 0.875, 0.1317], ["P", 0.625, 0.125, 0.1317], ["P", 0.875, 0.375, 0.1317], ["P", 0.625, 0.625, 0.1317], ["P", 0.875, 0.875, 0.1317], ["Ga", 0.9991, 0.0013, 0.0866], ["Ga", 0.2492, 0.2499, 0.0849], ["Ga", 1.0, 0.5015, 0.0846], ["Ga", 0.2456, 0.7507, 0.0887], ["Ga", 0.4962, 0.0064, 0.0878], ["Ga", 0.7511, 0.253, 0.0871], ["Ga", 0.5043, 0.4976, 0.0901], ["Ga", 0.7501, 0.7508, 0.0895], ["P", 0.1292, 0.3828, 0.0372], ["P", 0.3707, 0.1179, 0.0409], ["P", 0.121, 0.8707, 0.0434], ["P", 0.3754, 0.6214, 0.0504], ["P", 0.6353, 0.3885, 0.0436], ["P", 0.8703, 0.1275, 0.041], ["P", 0.6307, 0.8829, 0.0476], ["P", 0.8707, 0.6358, 0.0427], ["Ga", 0.0189, 0.2282, 1.0], ["Ga", 0.2435, 0.9747, 0.9939], ["Ga", 0.9768, 0.7759, 0.9975], ["Ga", 0.2856, 0.4986, 0.9974], ["Ga", 0.494, 0.2672, 0.009], ["Ga", 0.7572, 0.9848, 0.9984], ["Ga", 0.4974, 0.7556, 0.0128], ["Ga", 0.731, 0.5415, 0.9969], ["O", 0.0934, 0.7145, 0.7884], ["Hf", 0.9282, 0.6437, 0.9011], ["O", 0.6627, 0.9176, 0.6004], ["Hf", 0.4715, 0.5369, 0.831], ["O", 0.4367, 0.8465, 0.5656], ["O", 0.961, 0.0813, 0.6134], ["O", 0.1999, 0.908, 0.9361], ["O", 0.5397, 0.192, 0.7946], ["O", 0.2614, 0.0307, 0.6505], ["O", 0.2188, 0.2186, 0.4857], ["Hf", 0.5524, 0.7617, 0.7025], ["Al", 0.1255, 0.9033, 0.883], ["Hf", 0.8222, 0.8552, 0.7322], ["O", 0.9663, 0.8365, 0.8738], ["O", 0.1254, 0.2261, 0.7055], ["O", 0.1261, 0.2866, 0.6293], ["O", 0.6179, 0.4605, 0.8024], ["O", 0.5585, 0.2268, 0.9565], ["O", 0.6774, 0.0104, 0.9462], ["O", 0.2237, 0.4621, 0.5202], ["Al", 0.9582, 0.712, 0.6496], ["Al", 0.7992, 0.4768, 0.6352], ["Hf", 0.0076, 0.0967, 0.7356], ["Al", 0.8847, 0.2438, 0.8951], ["O", 0.2522, 0.7347, 0.497], ["O", 0.3006, 0.1682, 0.8244], ["O", 0.843, 0.5762, 0.514], ["O", 0.07, 0.5765, 0.6454], ["Hf", 0.0816, 0.4145, 0.6776], ["Al", 0.5425, 0.8403, 0.8499], ["O", 0.0895, 0.8091, 0.637], ["O", 0.6496, 0.4406, 0.5236], ["Al", 0.2644, 0.6115, 0.5314], ["O", 0.0111, 0.3246, 0.5475], ["O", 0.4368, 0.5898, 0.5338], ["O", 0.7783, 0.2173, 0.4994], ["Hf", 0.8006, 0.9187, 0.9024], ["Hf", 0.3172, 0.7596, 0.9288], ["Hf", 0.4752, 0.426, 0.6703], ["Hf", 0.282, 0.5583, 0.7378], ["O", 0.2701, 0.2369, 0.9189], ["O", 0.1538, 0.1556, 0.558], ["O", 0.2282, 0.6964, 0.699], ["O", 0.4332, 0.0578, 0.5879], ["O", 0.1047, 0.0748, 0.8831], ["O", 0.0568, 0.1706, 0.7939], ["O", 0.6475, 0.6888, 0.5632], ["Hf", 0.0084, 0.9033, 0.5769], ["Hf", 0.7412, 0.6119, 0.7998], ["Al", 0.953, 0.6926, 0.4996], ["Hf", 0.792, 0.0227, 0.6371], ["O", 0.1472, 0.9792, 0.7318], ["Al", 0.9985, 0.8475, 0.8085], ["O", 0.6557, 0.413, 0.6473], ["O", 0.5186, 0.1688, 0.882], ["O", 0.2212, 0.764, 0.873], ["O", 0.2865, 0.5976, 0.9501], ["Al", 0.554, 0.3318, 0.7722], ["O", 0.4185, 0.8663, 0.7232], ["O", 0.1352, 0.1102, 0.9807], ["Al", 0.0354, 0.2085, 0.5903], ["Hf", 0.4259, 0.3079, 0.9163], ["O", 0.1955, 0.9309, 0.5672], ["O", 0.6193, 0.3434, 0.7217], ["O", 0.0761, 0.9751, 0.485], ["O", 0.0052, 0.7461, 0.5478], ["O", 0.3832, 0.2525, 0.6525], ["O", 0.7963, 0.5525, 0.8588], ["O", 0.8018, 0.5171, 0.9426], ["O", 0.16, 0.395, 0.8044], ["O", 0.4407, 0.9501, 0.8349], ["Al", 0.1989, 0.6877, 0.637], ["O", 0.3813, 0.8491, 0.9827], ["Al", 0.6928, 0.2742, 0.6105], ["O", 0.9356, 0.7233, 0.7084], ["O", 0.7326, 0.1349, 0.5832], ["O", 0.8838, 0.5107, 0.7745], ["O", 0.8813, 0.9789, 0.539], ["O", 0.822, 0.6313, 0.6301], ["Al", 0.1738, 0.6537, 0.834], ["O", 0.733, 0.3022, 0.9052], ["O", 0.7536, 0.7377, 0.913], ["O", 0.5518, 0.2888, 0.5828], ["Al", 0.4191, 0.2128, 0.5985], ["O", 0.3385, 0.803, 0.6382], ["O", 0.6855, 0.9068, 0.856], ["O", 0.375, 0.9868, 0.4866], ["O", 0.8128, 0.3763, 0.5904], ["O", 0.8735, 0.8053, 0.4654], ["O", 0.4888, 0.7625, 0.9006], ["O", 0.632, 0.6307, 0.464], ["O", 0.4012, 0.4044, 0.7762], ["Al", 0.1332, 0.1659, 0.9276], ["O", 0.4476, 0.4985, 0.6143], ["O", 0.9948, 0.2528, 0.9381], ["Hf", 0.846, 0.3844, 0.525], ["Al", 0.1839, 0.3103, 0.5329], ["Hf", 0.4636, 0.4099, 0.5378], ["Al", 0.9866, 0.6302, 0.755], ["Al", 0.7613, 0.0788, 0.5307], ["O", 0.8904, 0.0031, 0.6954], ["O", 0.3342, 0.2929, 0.5602], ["O", 0.3137, 0.61, 0.8063], ["O", 0.0227, 0.6842, 0.9519], ["O", 0.3793, 0.3971, 0.8601], ["O", 0.4599, 0.5815, 0.7101], ["O", 0.1307, 0.9332, 0.8246], ["O", 0.5739, 0.6923, 0.8251], ["Hf", 0.2581, 0.8857, 0.696], ["Al", 0.7229, 0.4574, 0.8969], ["O", 0.5708, 0.5207, 0.8958], ["O", 0.8828, 0.2537, 0.7431], ["O", 0.4328, 0.3843, 0.4713], ["O", 0.8715, 0.7445, 0.7915], ["O", 0.9216, 0.9584, 0.775], ["Hf", 0.9867, 0.3503, 0.7934], ["Al", 0.7202, 0.7587, 0.6093], ["O", 0.059, 0.6208, 0.463], ["O", 0.397, 0.3829, 0.9777], ["O", 0.8974, 0.3842, 0.4598], ["O", 0.6837, 0.713, 0.7445], ["O", 0.6837, 0.8961, 0.6908], ["O", 0.5848, 0.7119, 0.6415], ["Al", 0.3237, 0.9347, 0.6021], ["Al", 0.5483, 0.9611, 0.5629], ["Al", 0.6784, 0.5997, 0.5181], ["O", 0.6171, 0.0102, 0.5123], ["O", 0.7404, 0.1939, 0.6607], ["Al", 0.6539, 0.1531, 0.9159], ["O", 0.8795, 0.8953, 0.9705], ["Al", 0.2292, 0.1893, 0.6626], ["O", 0.0569, 0.5834, 0.8634], ["Al", 0.4605, 0.1062, 0.8319], ["Al", 0.7719, 0.302, 0.7032], ["Hf", 0.2186, 0.037, 0.5123], ["O", 0.8172, 0.1003, 0.8914], ["Al", 0.1555, 0.0914, 0.8278], ["O", 0.2634, 0.6453, 0.587], ["Al", 0.6095, 0.6691, 0.9214], ["Hf", 0.4565, 0.6807, 0.5931], ["O", 0.9282, 0.3228, 0.8501], ["O", 0.5973, 0.6486, 0.9777], ["Al", 0.2992, 0.3293, 0.8147], ["O", 0.8885, 0.4069, 0.6765], ["O", 0.0901, 0.5127, 0.7346], ["O", 0.8672, 0.8428, 0.6225], ["O", 0.2763, 0.4376, 0.6895]]}, "structure_after_r2scan": {"lattice_angstrom": [[10.9, 0.0, 0.0], [0.0, 10.9, 0.0], [0.0, 0.0, 31.047]], "sites_fractional": [["Ga", 0.9699, 0.9404, 0.4421], ["Ga", 0.303, 0.2874, 0.4413], ["Ga", 0.9959, 0.4952, 0.4292], ["Ga", 0.2041, 0.7167, 0.4426], ["Ga", 0.5114, 0.0003, 0.4565], ["Ga", 0.7875, 0.2623, 0.4389], ["Ga", 0.5163, 0.5079, 0.4374], ["Ga", 0.7423, 0.7333, 0.4309], ["P", 0.1419, 0.3741, 0.3958], ["P", 0.3965, 0.1293, 0.4006], ["P", 0.1215, 0.8633, 0.3948], ["P", 0.3687, 0.6234, 0.3988], ["P", 0.6364, 0.3705, 0.3967], ["P", 0.8817, 0.1078, 0.3996], ["P", 0.617, 0.8808, 0.4005], ["P", 0.8692, 0.6177, 0.3869], ["Ga", 0.0064, 0.246, 0.3537], ["Ga", 0.255, 0.0037, 0.3553], ["Ga", 0.9997, 0.7486, 0.3487], ["Ga", 0.2535, 0.5022, 0.3503], ["Ga", 0.5036, 0.2503, 0.3519], ["Ga", 0.7463, 0.0, 0.3529], ["Ga", 0.4936, 0.7506, 0.3538], ["Ga", 0.7444, 0.4929, 0.3479], ["P", 0.125, 0.125, 0.3072], ["P", 0.375, 0.375, 0.3072], ["P", 0.125, 0.625, 0.3072], ["P", 0.375, 0.875, 0.3072], ["P", 0.625, 0.125, 0.3072], ["P", 0.875, 0.375, 0.3072], ["P", 0.625, 0.625, 0.3072], ["P", 0.875, 0.875, 0.3072], ["Ga", 0.0, 0.0, 0.2633], ["Ga", 0.25, 0.25, 0.2633], ["Ga", 0.0, 0.5, 0.2633], ["Ga", 0.25, 0.75, 0.2633], ["Ga", 0.5, 0.0, 0.2633], ["Ga", 0.75, 0.25, 0.2633], ["Ga", 0.5, 0.5, 0.2633], ["Ga", 0.75, 0.75, 0.2633], ["P", 0.125, 0.375, 0.2194], ["P", 0.375, 0.125, 0.2194], ["P", 0.125, 0.875, 0.2194], ["P", 0.375, 0.625, 0.2194], ["P", 0.625, 0.375, 0.2194], ["P", 0.875, 0.125, 0.2194], ["P", 0.625, 0.875, 0.2194], ["P", 0.875, 0.625, 0.2194], ["Ga", 0.0, 0.25, 0.1755], ["Ga", 0.25, 0.0, 0.1755], ["Ga", 0.0, 0.75, 0.1755], ["Ga", 0.25, 0.5, 0.1755], ["Ga", 0.5, 0.25, 0.1755], ["Ga", 0.75, 0.0, 0.1755], ["Ga", 0.5, 0.75, 0.1755], ["Ga", 0.75, 0.5, 0.1755], ["P", 0.125, 0.125, 0.1317], ["P", 0.375, 0.375, 0.1317], ["P", 0.125, 0.625, 0.1317], ["P", 0.375, 0.875, 0.1317], ["P", 0.625, 0.125, 0.1317], ["P", 0.875, 0.375, 0.1317], ["P", 0.625, 0.625, 0.1317], ["P", 0.875, 0.875, 0.1317], ["Ga", 0.9976, 0.002, 0.0863], ["Ga", 0.2473, 0.2504, 0.0846], ["Ga", 0.9973, 0.503, 0.0846], ["Ga", 0.2432, 0.7526, 0.0884], ["Ga", 0.4942, 0.0073, 0.0877], ["Ga", 0.7487, 0.2551, 0.0868], ["Ga", 0.5024, 0.4992, 0.0895], ["Ga", 0.7481, 0.7519, 0.0889], ["P", 0.1245, 0.3829, 0.0372], ["P", 0.3675, 0.1179, 0.0401], ["P", 0.1167, 0.8706, 0.0424], ["P", 0.3707, 0.6216, 0.0497], ["P", 0.6316, 0.3893, 0.0424], ["P", 0.8658, 0.1269, 0.0408], ["P", 0.6251, 0.8818, 0.0468], ["P", 0.867, 0.6354, 0.0416], ["Ga", 0.0127, 0.2293, 0.9996], ["Ga", 0.2378, 0.9767, 0.9926], ["Ga", 0.9699, 0.7776, 0.9961], ["Ga", 0.2781, 0.4989, 0.9969], ["Ga", 0.4877, 0.2694, 0.0076], ["Ga", 0.7504, 0.9864, 0.9978], ["Ga", 0.4899, 0.7562, 0.0111], ["Ga", 0.7242, 0.5437, 0.9952], ["O", 0.0769, 0.7178, 0.7876], ["Hf", 0.9161, 0.6458, 0.8999], ["O", 0.6556, 0.921, 0.598], ["Hf", 0.4595, 0.5405, 0.8298], ["O", 0.4302, 0.8494, 0.5639], ["O", 0.9545, 0.0833, 0.6119], ["O", 0.1887, 0.9111, 0.9348], ["O", 0.5238, 0.1946, 0.7925], ["O", 0.2538, 0.035, 0.6486], ["O", 0.2128, 0.2198, 0.4843], ["Hf", 0.5414, 0.7676, 0.7001], ["Al", 0.1134, 0.9059, 0.8817], ["Hf", 0.8098, 0.8589, 0.7308], ["O", 0.9525, 0.8395, 0.8723], ["O", 0.1138, 0.23, 0.7037], ["O", 0.1192, 0.2914, 0.6275], ["O", 0.6048, 0.4638, 0.8004], ["O", 0.5498, 0.2307, 0.9546], ["O", 0.6678, 0.0147, 0.9462], ["O", 0.2145, 0.4642, 0.5185], ["Al", 0.9497, 0.7178, 0.6481], ["Al", 0.7916, 0.4815, 0.6339], ["Hf", 0.9957, 0.1001, 0.7337], ["Al", 0.8753, 0.2448, 0.8945], ["O", 0.2487, 0.7377, 0.4965], ["O", 0.2869, 0.1726, 0.8231], ["O", 0.8388, 0.5783, 0.5124], ["O", 0.0601, 0.5815, 0.6434], ["Hf", 0.0727, 0.4193, 0.6756], ["Al", 0.5259, 0.8428, 0.8492], ["O", 0.0822, 0.8143, 0.6362], ["O", 0.6435, 0.4437, 0.5227], ["Al", 0.2571, 0.6126, 0.5301], ["O", 0.0048, 0.3262, 0.5462], ["O", 0.429, 0.5927, 0.5321], ["O", 0.7717, 0.2215, 0.4983], ["Hf", 0.7873, 0.9209, 0.9018], ["Hf", 0.3029, 0.76, 0.9277], ["Hf", 0.4665, 0.4283, 0.6685], ["Hf", 0.2734, 0.5623, 0.7356], ["O", 0.2621, 0.2358, 0.9178], ["O", 0.1478, 0.1578, 0.5569], ["O", 0.2186, 0.6996, 0.6969], ["O", 0.4264, 0.0606, 0.586], ["O", 0.0938, 0.0776, 0.8818], ["O", 0.0435, 0.1728, 0.7925], ["O", 0.6416, 0.6917, 0.5614], ["Hf", 0.0023, 0.908, 0.5747], ["Hf", 0.7283, 0.6154, 0.7975], ["Al", 0.9494, 0.6947, 0.4987], ["Hf", 0.7831, 0.0257, 0.6355], ["O", 0.137, 0.9851, 0.7296], ["Al", 0.9838, 0.8509, 0.8075], ["O", 0.649, 0.4165, 0.6462], ["O", 0.508, 0.172, 0.8802], ["O", 0.2063, 0.7655, 0.8718], ["O", 0.2769, 0.5985, 0.9497], ["Al", 0.5404, 0.3348, 0.7705], ["O", 0.4064, 0.8715, 0.7206], ["O", 0.1288, 0.1123, 0.9803], ["Al", 0.0292, 0.2105, 0.589], ["Hf", 0.4158, 0.3107, 0.9149], ["O", 0.1896, 0.9339, 0.5659], ["O", 0.6065, 0.3466, 0.7199], ["O", 0.0726, 0.9741, 0.4854], ["O", 0.9998, 0.7487, 0.5469], ["O", 0.3741, 0.2559, 0.651], ["O", 0.7831, 0.5571, 0.8566], ["O", 0.7937, 0.5198, 0.9403], ["O", 0.1454, 0.3969, 0.8031], ["O", 0.4247, 0.9534, 0.8339], ["Al", 0.19, 0.6911, 0.635], ["O", 0.373, 0.8489, 0.9807], ["Al", 0.6866, 0.2776, 0.6093], ["O", 0.9244, 0.7275, 0.7068], ["O", 0.7275, 0.1396, 0.5816], ["O", 0.8716, 0.515, 0.7723], ["O", 0.8746, 0.9834, 0.5369], ["O", 0.8134, 0.6362, 0.6291], ["Al", 0.1597, 0.6556, 0.8324], ["O", 0.7239, 0.3046, 0.9041], ["O", 0.7398, 0.7402, 0.9117], ["O", 0.5451, 0.2902, 0.5823], ["Al", 0.4112, 0.2151, 0.5973], ["O", 0.3307, 0.8059, 0.6362], ["O", 0.6657, 0.9136, 0.8575], ["O", 0.3706, 0.9898, 0.4851], ["O", 0.8062, 0.3805, 0.5892], ["O", 0.87, 0.8063, 0.4644], ["O", 0.4736, 0.7595, 0.8987], ["O", 0.6287, 0.632, 0.4627], ["O", 0.3885, 0.4079, 0.7749], ["Al", 0.1248, 0.1659, 0.9269], ["O", 0.4432, 0.5, 0.6118], ["O", 0.986, 0.2525, 0.9376], ["Hf", 0.8408, 0.3871, 0.5239], ["Al", 0.1777, 0.3119, 0.5316], ["Hf", 0.4588, 0.4137, 0.5381], ["Al", 0.9754, 0.6328, 0.7527], ["Al", 0.7545, 0.0829, 0.5293], ["O", 0.8801, 0.0044, 0.6937], ["O", 0.3288, 0.295, 0.5583], ["O", 0.2997, 0.6122, 0.8049], ["O", 0.0146, 0.689, 0.9495], ["O", 0.3659, 0.4014, 0.859], ["O", 0.45, 0.5852, 0.7074], ["O", 0.1172, 0.936, 0.8232], ["O", 0.5603, 0.6969, 0.8231], ["Hf", 0.2457, 0.89, 0.6935], ["Al", 0.7137, 0.4594, 0.8947], ["O", 0.5605, 0.521, 0.894], ["O", 0.8695, 0.2573, 0.7417], ["O", 0.4294, 0.3862, 0.4707], ["O", 0.8549, 0.7506, 0.7902], ["O", 0.9112, 0.9618, 0.7731], ["Hf", 0.973, 0.352, 0.7925], ["Al", 0.7125, 0.7628, 0.6077], ["O", 0.0558, 0.6244, 0.4621], ["O", 0.3887, 0.3839, 0.9768], ["O", 0.8952, 0.3858, 0.4587], ["O", 0.6699, 0.7173, 0.7425], ["O", 0.6727, 0.8998, 0.6881], ["O", 0.5768, 0.716, 0.6394], ["Al", 0.3176, 0.9381, 0.6006], ["Al", 0.5408, 0.9642, 0.5607], ["Al", 0.6745, 0.6018, 0.5169], ["O", 0.6108, 0.0147, 0.5105], ["O", 0.7317, 0.1971, 0.6595], ["Al", 0.6437, 0.1559, 0.9145], ["O", 0.8706, 0.8962, 0.9694], ["Al", 0.2197, 0.1931, 0.6615], ["O", 0.0428, 0.5846, 0.8617], ["Al", 0.4464, 0.1095, 0.8305], ["Al", 0.7605, 0.3072, 0.7015], ["Hf", 0.2153, 0.0397, 0.5111], ["O", 0.8068, 0.1022, 0.8904], ["Al", 0.1429, 0.0941, 0.8264], ["O", 0.2563, 0.6452, 0.5859], ["Al", 0.5968, 0.6694, 0.9198], ["Hf", 0.4495, 0.6843, 0.5912], ["O", 0.9165, 0.3255, 0.8495], ["O", 0.5889, 0.6481, 0.9762], ["Al", 0.2858, 0.3339, 0.8135], ["O", 0.8797, 0.4108, 0.6754], ["O", 0.0806, 0.5175, 0.7325], ["O", 0.8602, 0.8467, 0.6202], ["O", 0.2667, 0.4407, 0.6878]]}, "definitions": "The barrier for holes is the channel's valence edge less the insulator's, and that for electrons is the insulator's conduction edge less the channel's. By our own rule, the glass's valence edge passes over one filled level for every 20 anions, which in oxides usually puts it 0.2 to 0.7 eV under the highest, and with nitrogen can put it further. Its conduction edge passes over up to as many empty levels that are spread over fewer than ten atoms.", "run_times": ["r²SCAN and HSE06 on the channel's crystal in our DFT code (8 atoms): 15 s on 16 vCPUs (AMD EPYC).", "melt, quench and vibrations of the glass with PET-MAD, 6 runs (108 atoms): 1,012 to 2,528 s each on 4 vCPUs (AMD EPYC, Intel Xeon).", "r²SCAN relaxation of the glass in our DFT code, 6 runs (108 atoms): 90 to 277 s each on 16 vCPUs (AMD EPYC, Intel Xeon).", "levels of the glass in our DFT code, once with HSE06 and twice with dielectric-dependent PBE0, 6 runs (108 atoms): 257 to 540 s each on 16 vCPUs (AMD EPYC, Intel Xeon).", "melt and quench of the insulator on the channel with PET-MAD, 10 runs (235 atoms): 700 to 1,082 s each on 16 vCPUs (AMD EPYC, Intel Xeon).", "r²SCAN relaxation of the stack in our DFT code, 10 runs (235 atoms): 134 to 686 s each on 16 vCPUs (AMD EPYC, Intel Xeon)."]}